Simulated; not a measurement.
{"formula": "Ga2TiO5", "space_group": "C2/c", "property": "band gap under pressure", "method": {"name": "r²SCAN, from cells of slightly less and more volume with the shape and atoms relaxed, at 0 K", "program": "dft", "known_error": "In our tests of r²SCAN on nine mostly stiff crystals without moments, the gap's dE/d ln V was on average 1.0 eV from the measured one and its dE/dP 7 meV per GPa, though a soft crystal's error per GPa can be many times that."}, "notes": ["The remaining notes are on the crystal's structure and ground state.", "The gap in r²SCAN is typically 20 to 30% too narrow, by our tests."], "caution": "The crystal's structure or ground state is in some doubt; see the notes after the results.", "values": {"gap_slope_with_pressure_meV_per_GPa": 6.1, "gap_slope_with_log_volume_eV": -1.33, "least_direct_gap_slope_with_log_volume_eV": -1.33, "hydrostatic_bulk_modulus_GPa": 217}, "structure": {"cell": {"a": 9.965, "b": 4.98, "c": 6.964, "beta": 110.38}, "sites": [["Ga", "8f", 0.1367, 0.4977, 0.2265], ["Ti", "4a", 0, 0, 0], ["O", "4e", 0, 0.8021, 0.25], ["O", "8f", 0.0855, 0.3348, 0.4497], ["O", "8f", 0.185, 0.1546, 0.1494]], "relaxed_in": "r²SCAN", "starting_structure": "a calculated one from the Alexandria database"}, "ground_state": {"method": "r²SCAN", "program": "dft", "energy_above_hull_meV_per_atom": 64, "band_gap_eV": 2.82, "magnetic_order": "none"}, "notes_on_the_results": {"notes": ["With 2% less and more volume (steps of 0.02 in ln V), and the shape and atoms relaxed, the pressure changes by +4.52 and −4.16 GPa, which is a bulk modulus of 217 GPa. Each 1% of volume changes a by 0.40%, b by 0.26% and c by 0.39%, and the angles too.", "The r²SCAN gap changes by +26 meV when squeezed and by −28 meV when stretched, so dE/d ln V is −1.33 eV and dE/dP is 6.1 meV per GPa.", "The least direct gap changes by +26 meV when squeezed and by −27 meV when stretched, so its dE/d ln V is −1.33 eV and its dE/dP is 6.1 meV per GPa.", "The remaining notes are on the crystal's structure and ground state.", "Another structure of this formula, one from the Materials Project in space group P2_1, lies 24 meV per atom below the crystal."]}, "run_times": {"this_property": ["r²SCAN relaxation in a fixed cell, 9 runs (16 atoms, 240 k-points): from 11 s (3 steps) to 20 s (5 steps) on 16 vCPUs (AMD EPYC), summing to 2.3 min.", "r²SCAN single point with band energies, 2 runs (16 atoms, 72 k-points): 6 s (bands at 67 k-points) and 8 s (bands at 75 k-points) on 16 vCPUs (AMD EPYC).", "r²SCAN single point with band energies (16 atoms, 60 k-points, bands at 62 k-points): 15 s on 4 vCPUs (AMD EPYC).", "Together these used 41 vCPU-minutes."]}}